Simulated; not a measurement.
{"title": "On CuI(110), one Cu atom takes 1 CO", "sort": "ligand addition", "process": "A model of a step in thermal atomic layer etching. Materials and reagents are varied systematically, so this pair needn't be a known or workable etch.", "surface": "CuI(110). The reacting atom is one of the top Cu atoms, chosen for its low coordination. It starts with 3 I as neighbours, of which no I is terminal.", "notation": "Each energy is that of its equation's right side less the left, so it's negative where energy is released. What isn't in square brackets is a gas.", "series": [{"series": "On chlorides, heavier halides and chlorinated surfaces, a metal atom takes 1 CO", "what_changes": "the surface", "here": "CuI(110)"}, {"series": "On the (110) face of a copper(I) halide, a metal atom takes 1 CO", "what_changes": "the compound", "here": "CuI"}, {"series": "On CuI(110), one Cu atom takes 1 of a neutral base", "what_changes": "the ligand", "here": "CO"}, {"series": "On CuI(110), one Cu atom takes one CO after another", "what_changes": "their number", "here": 1}], "method": {"slab": "The slab was cut from the crystal, at r²SCAN+rVV10's lattice, as a stoichiometric and nonpolar one whose ending the learned potential PET-MAD chose. Both its sides were relaxed in r²SCAN+rVV10 before its lowest atoms were held. For this record DFT relaxed all but the 12 held atoms of the slab's 48 (Cu₂₄I₂₄), in a periodic cell of 12.68 by 12.68 Å at 71° (1.52 nm²) that is 27.5 Å high.", "dft": "Plane-wave PAW DFT in our DFT code, with a cutoff of 570 eV (around which the plane waves fade out), a 2×2 mesh of k-points shifted from Γ by 0.5 and 0.5 of a step, Gaussian smearing of 0.02 eV and a dipole correction. Each gas is one molecule in a box, at the same cutoff. Structures were converged on r²SCAN+rVV10's own forces, to 0.03 eV/Å unless a doubt says otherwise, by our optimiser, in which a learned potential only chooses the next point. Each energy is then a single point with a search for lower electronic states, magnetic ones included. The values in HSE06-D3(BJ), rev-vdW-DF2, RPBE and ωB97M-V are such single points on r²SCAN+rVV10's structures, and not those methods' own minima or saddles. RPBE has no dispersion term, so can put a state that dispersion binds, as it does a large adsorbed molecule, far too high.", "search": "Each changed surface was searched with the potential PET-MAD-S 1.6, learned from r²SCAN without spin, with D3(BJ) added, in 144 to 624 relaxations from random starts, short hot dynamics, ligands placed anew and hops of anions. Only forms in which every ligand is whole and bonded to the reacting atom, and no other metal atom has moved by over 1.6 Å, were counted. Those counts include a deeper search, from new starts and with more moves of anions, for the surface without its Cu atom and 1 I. The vacancy was also searched without the limit on moves. Molecules' shapes and spins were searched with the learned potential OrbMol-v2. DFT relaxed the lowest one or few of each, and its own lowest is given. A lower form may exist.", "crystal": "The bulk crystal is CuI in the space group F-43m, relaxed in r²SCAN+rVV10, with a 6×6×6 mesh of k-points."}, "known_errors": ["This sort of step hasn't been checked against measurements on surfaces.", "A search with twice the effort and another seed led DFT to a form of one of the changed surfaces over 0.1 eV lower in 11 of 46 repeated cases (by up to 1.33 eV). Those repeats were made without any deeper search. On halides, slabs with 1.5 to 2.1 times the atoms changed 12 cases' energies by 0.076 eV on average (2.1% of their mean size), and by at most 0.22. VASP, on the same structures and where it found the same total moments, changed 26 cases' energies by 0.035 eV on average (1.3% of their mean size), and by at most 0.18. A finer k-mesh changed 24 cases' energies by 0.007 eV on average (0.2% of their mean size), and by at most 0.08.", "With two or more ligands on the atom, one search alone can miss a far lower form. ", "Molecules and crystals passed our check of the changes between like cases, against measured or tabulated enthalpies, which include the vibrations that these energies lack. r²SCAN+rVV10's mean errors, with their shares of the enthalpies' mean size, were 0.17 eV (5%) for 19 sublimations of halides, 0.10 eV (9%) for 13 gaseous dimers and adducts, 0.31 eV (33%) for 9 gas reactions that each exchange two to four F for Cl (half of it from InF₃ alone) and 0.33 eV (35%) for 4 reactions that form gaseous acetylacetonates. In the first two groups its values mostly lie above the enthalpies. On r²SCAN+rVV10's structures the four shares were 4, 8, 50 and 52% in HSE06-D3(BJ); 11, 10, 39 and 46% in rev-vdW-DF2; 43, 42, 41 and 53% in RPBE; 4, 5, 35 and 24% in ωB97M-V.", "Energies are electronic ones, extrapolated to no smearing, with no zero-point, thermal or entropy terms and no spin–orbit coupling. They hold for this slab and coverage, and the slab's size wasn't varied for this case.", "These are differences between minima. No barrier was calculated, nor any decomposition of the ligands, and each gas is the one written molecule, though some would condense or form larger ones."], "doubts": ["Some of these results are doubtful; see the notes after them."], "values": [{"quantity": "energy to take up the last ligand", "definition": "[the starting surface] + CO → [the surface with 1 CO on its Cu atom]", "eV": {"r²SCAN+rVV10": -0.98, "HSE06-D3(BJ)": -0.72, "rev-vdW-DF2": -0.87, "RPBE": -0.58, "ωB97M-V": -0.55}, "agreement": "The 4 methods with dispersion agree on the sign, and span 0.43 eV, or 44% of r²SCAN+rVV10's value. RPBE, without dispersion, has the same sign as r²SCAN+rVV10."}, {"quantity": "energy for the atom to leave with its ligands", "definition": "[the surface with 1 CO on its Cu atom] → [the surface without its Cu atom and 1 I] + CuI(CO)", "eV": {"r²SCAN+rVV10": 2.59, "HSE06-D3(BJ)": 3.5, "rev-vdW-DF2": 2.13, "RPBE": 0.63, "ωB97M-V": 3.07}, "agreement": "The 4 methods with dispersion agree on the sign, and span 1.37 eV, or 53% of r²SCAN+rVV10's value. RPBE, without dispersion, has the same sign as r²SCAN+rVV10."}, {"quantity": "energy for the atom to leave as its plain halide", "definition": "[the starting surface] → [the surface without its Cu atom and 1 I] + CuI", "eV": {"r²SCAN+rVV10": 3.74, "HSE06-D3(BJ)": 4.42, "rev-vdW-DF2": 3.17, "RPBE": 1.77, "ωB97M-V": 3.94}, "agreement": "The 4 methods with dispersion agree on the sign, and span 1.25 eV, or 33% of r²SCAN+rVV10's value. RPBE, without dispersion, has the same sign as r²SCAN+rVV10."}, {"quantity": "energy of the whole removal from this site", "definition": "[the starting surface] + CO → [the surface without its Cu atom and 1 I] + CuI(CO)", "eV": {"r²SCAN+rVV10": 1.62, "HSE06-D3(BJ)": 2.78, "rev-vdW-DF2": 1.27, "RPBE": 0.05, "ωB97M-V": 2.51}, "agreement": "The 4 methods with dispersion agree on the sign, and span 1.51 eV, or 93% of r²SCAN+rVV10's value. RPBE, without dispersion, has the same sign as r²SCAN+rVV10."}, {"quantity": "energy of the vacancy's healing", "definition": "[the surface without its Cu atom and 1 I] → [the surface without its Cu atom and 1 I, with its other metal atoms free to change sites]", "eV": {"HSE06-D3(BJ)": -0.4, "rev-vdW-DF2": -0.82, "RPBE": -0.42, "ωB97M-V": -0.46}}, {"quantity": "energy of the whole removal from the bulk crystal", "definition": "[one Cu atom's share of the bulk crystal] + CO → CuI(CO)", "eV": {"r²SCAN+rVV10": 0.58, "HSE06-D3(BJ)": 1.17, "rev-vdW-DF2": 0.39, "RPBE": -0.3, "ωB97M-V": 1.03}, "agreement": "The 4 methods with dispersion agree on the sign, and span 0.78 eV, or 134% of r²SCAN+rVV10's value. RPBE, without dispersion, has the opposite sign to r²SCAN+rVV10."}], "notes": ["The energies of leaving and removal are to the vacancy at the atom's own site. Adding the energy of healing gives them once its neighbours have moved."], "states": {"about": "All of these are r²SCAN+rVV10's, unless a key names another method. An atom's number is its place in the cell, and a bonded neighbour is any atom within about 1.3 times the sum of the covalent radii. A slab's gap and edges are those of the whole thin slab at its k-points, surface states and underside included, so they aren't the material's own. Those points omit Γ, so they can overstate even the slab's gap, and serve only to compare states. Where a molecule has no bound empty level, its LUMO is a state of its box. The dipole is the whole cell's, and is positive where its positive end is on top. Numbers differ from state to state. Positions are those of the reacting atom, its ligands and their bonded neighbours, or of the atoms around a vacancy, with the vacuum along +z.", "each": [{"state": "the starting surface", "formula": "Cu₂₄I₂₄", "bonded_neighbours_Å": {"Cu16": "I42 2.52, I38 2.52, I35 2.53"}, "bonds_that_tie_it_to_the_surface_Å": {"Cu16": [2.52, 2.52, 2.53]}, "bader_charges_e": {"Cu16": 0.36}, "gap_eV": {"r²SCAN+rVV10": 2.58, "HSE06-D3(BJ)": 3.56}, "band_edges_from_the_vacuum_eV": {"r²SCAN+rVV10": {"highest_filled": -5.01, "lowest_empty": -2.44}, "HSE06-D3(BJ)": {"highest_filled": -5.78, "lowest_empty": -2.23}}, "dipole_e_Å": 0.01, "positions_Å": "Cu16 4.21 -0.46 11.79; I35 4.22 1.65 10.40; I38 6.33 -1.45 12.74; I42 2.10 -1.45 12.74"}, {"state": "the surface with 1 CO on its Cu atom", "formula": "Cu₂₄COI₂₄", "other_starts_relaxed_by_dft_lie_higher_by_eV": [0.16, 0.46], "bonded_neighbours_Å": {"Cu16": "C49 1.82, I35 2.63, I38 2.64, I42 2.64"}, "bonds_that_tie_it_to_the_surface_Å": {"Cu16": [2.63, 2.64, 2.64]}, "ligands'_bonds_to_metal_atoms_Å": ["CO: C49–Cu16 1.82"], "rise_from_its_starting_place_Å": 0.84, "bader_charges_e": {"Cu16": 0.52, "C49": 1.06, "sum over the ligands": -0.11}, "gap_eV": {"r²SCAN+rVV10": 2.31, "HSE06-D3(BJ)": 3.41}, "band_edges_from_the_vacuum_eV": {"r²SCAN+rVV10": {"highest_filled": -4.98, "lowest_empty": -2.67}, "HSE06-D3(BJ)": {"highest_filled": -5.7, "lowest_empty": -2.29}}, "dipole_e_Å": 0.05, "positions_Å": "Cu16 4.24 0.25 12.63; I35 4.23 1.61 10.38; I38 6.29 -1.40 12.67; I42 2.18 -1.41 12.67; C49 4.24 1.35 14.08; O50 4.25 1.99 15.01"}, {"state": "CO", "formula": "CO", "bader_charges_e": {"C1": 1.21}}, {"state": "the surface without its Cu atom and 1 I", "formula": "Cu₂₃I₂₃", "bonded_neighbours_Å": {"I40": "Cu23 2.47, Cu20 2.51", "I36": "Cu21 2.45, Cu11 2.51", "Cu15": "I43 2.51, I28 2.51, I29 2.52", "Cu21": "I36 2.45, I37 2.48", "I33": "Cu17 2.53, Cu2 2.56, Cu8 2.58", "Cu16": "I38 2.52, I30 2.53, I32 2.54", "Cu17": "I33 2.53, I39 2.55, I25 2.56", "Cu2": "I45 2.55, I33 2.56, I24 2.67, I29 2.69"}, "gap_eV": {"r²SCAN+rVV10": 1.85, "HSE06-D3(BJ)": 2.79}, "dipole_e_Å": -0.33, "positions_Å": "Cu2 8.48 0.34 8.25; Cu15 4.23 -0.35 7.65; Cu16 1.41 3.63 10.55; Cu17 7.30 3.72 10.51; Cu21 8.50 -1.51 11.91; I33 8.38 1.44 10.55; I36 6.22 -1.36 12.77; I40 2.30 -1.13 12.64"}, {"state": "CuI(CO)", "formula": "CuCOI", "bonded_neighbours_Å": {"Cu1": "C3 1.77, I2 2.34"}, "bader_charges_e": {"Cu1": 0.52, "I2": -0.44, "C3": 1.06}, "homo_lumo_gap_eV": {"r²SCAN+rVV10": 3.12, "HSE06-D3(BJ)": 3.74}, "positions_Å": "Cu1 7.93 7.99 9.26; I2 7.25 7.94 11.50; C3 8.44 8.04 7.56; O4 8.76 8.06 6.48"}, {"state": "CuI", "formula": "CuI", "bonded_neighbours_Å": {"Cu1": "I2 2.32"}, "bader_charges_e": {"Cu1": 0.34, "I2": -0.34}}, {"state": "the surface without its Cu atom and 1 I, with its other metal atoms free to change sites", "formula": "Cu₂₃I₂₃", "other_starts_relaxed_by_dft_lie_higher_by_eV": [0.08, 0.12], "bonded_neighbours_Å": {"I34": "Cu16 2.56, Cu17 2.57, Cu15 2.60", "I40": "Cu20 2.50, Cu23 2.51", "Cu11": "I30 2.54, I32 2.55, I28 2.56", "Cu17": "I26 2.56, I34 2.57, I39 2.59", "Cu16": "I34 2.56, I33 2.57, I38 2.59", "Cu15": "I34 2.60, I43 2.65, I26 2.94, I33 2.95", "Cu5": "I46 2.56, I28 2.57, I27 2.61", "Cu12": "I37 2.53, I24 2.55, I35 2.67"}, "gap_eV": {"r²SCAN+rVV10": 1.45, "HSE06-D3(BJ)": 2.37}, "dipole_e_Å": -0.17}]}, "notes_on_the_results": {"doubts": ["In the surface without its Cu atom and 1 I two Cu atoms are only 2.52 Å apart, against 3.34 at the start, so they may have bonded.", "Against the bulk crystal the vacancy costs 1.03 eV in r²SCAN+rVV10 but 1.61 in HSE06-D3(BJ), so its form may be peculiar to the former."]}, "run_times": ["r²SCAN+rVV10 relaxation in our DFT code, with the learned potential PET-MAD choosing the steps, 8 runs (46 to 50 atoms): 52 to 309 s each on 16 vCPUs (AMD EPYC, Intel Xeon).", "r²SCAN+rVV10 single point in our DFT code, with a search for lower electronic states, 8 runs (46 to 50 atoms): 168 to 523 s each on 16 vCPUs (AMD EPYC, Intel Xeon).", "search for low forms with the learned potential PET-MAD and D3(BJ), 5 runs (46 to 50 atoms): 572 to 1,329 s each on 16 vCPUs (AMD EPYC, Intel Xeon).", "search for low forms with the learned potential PET-MAD and D3(BJ) (48 atoms): 972 s on 32 vCPUs (AMD EPYC).", "rev-vdW-DF2 single point in our DFT code, with a search for lower electronic states, 4 runs (46 to 50 atoms): 75 to 328 s each on 16 vCPUs (AMD EPYC, Intel Xeon).", "RPBE single point in our DFT code, with a search for lower electronic states, 4 runs (46 to 50 atoms): 69 to 268 s each on 16 vCPUs (AMD EPYC, Intel Xeon).", "HSE06-D3(BJ) single point in our DFT code, with a search for lower electronic states, 2 runs (46 to 48 atoms): 32 to 35 s each on one H200.", "ωB97M-V single point in our DFT code, with a search for lower electronic states, 3 runs (46 to 48 atoms): 91 to 99 s each on one H200.", "a run of our DFT code that needed more memory, 2 runs (50 atoms): 501 to 1,251 s each on 16 vCPUs (AMD EPYC).", "HSE06-D3(BJ) single point in our DFT code, with a search for lower electronic states, 2 runs (46 to 50 atoms): 32 to 45 s each on one H100.", "ωB97M-V single point in our DFT code, with a search for lower electronic states (50 atoms): 149 s on one H100.", "search for a molecule's low forms with the learned potential OrbMol-v2, 3 runs (2 to 4 atoms): 7 to 19 s each on 8 vCPUs (AMD EPYC, Intel Xeon).", "r²SCAN+rVV10 relaxation of a molecule in our DFT code, with the learned potential OrbMol-v2 choosing the steps, 3 runs (2 to 4 atoms): 11 to 29 s each on 16 vCPUs (AMD EPYC).", "r²SCAN+rVV10 single point of a molecule in our DFT code, with a search for lower electronic states, 3 runs (2 to 4 atoms): 36 to 122 s each on 8 vCPUs (AMD EPYC, Intel Xeon).", "rev-vdW-DF2 single point of a molecule in our DFT code, with a search for lower electronic states, 3 runs (2 to 4 atoms): 18 to 56 s each on 8 vCPUs (AMD EPYC, Intel Xeon).", "RPBE single point of a molecule in our DFT code, with a search for lower electronic states, 3 runs (2 to 4 atoms): 11 to 34 s each on 8 vCPUs (AMD EPYC, Intel Xeon).", "HSE06-D3(BJ) single point of a molecule in our DFT code, with a search for lower electronic states, 2 runs (2 atoms): 18 to 29 s each on 8 vCPUs (AMD EPYC).", "ωB97M-V single point of a molecule in our DFT code, with a search for lower electronic states, 2 runs (2 atoms): 92 to 99 s each on 8 vCPUs (AMD EPYC).", "HSE06-D3(BJ) single point of a molecule in our DFT code, with a search for lower electronic states (4 atoms): 29 s on 16 vCPUs (AMD EPYC).", "ωB97M-V single point of a molecule in our DFT code, with a search for lower electronic states (4 atoms): 186 s on 16 vCPUs (Intel Xeon).", "r²SCAN+rVV10 single point of the bulk crystal in our DFT code, with a search for lower electronic states (2 atoms): 5 s on 16 vCPUs (AMD EPYC).", "rev-vdW-DF2 single point of the bulk crystal in our DFT code, with a search for lower electronic states (2 atoms): 4 s on 16 vCPUs (AMD EPYC).", "RPBE single point of the bulk crystal in our DFT code, with a search for lower electronic states (2 atoms): 4 s on 16 vCPUs (AMD EPYC).", "HSE06-D3(BJ) single point of the bulk crystal in our DFT code, with a search for lower electronic states (2 atoms): 12 s on one H200.", "ωB97M-V single point of the bulk crystal in our DFT code, with a search for lower electronic states (2 atoms): 19 s on one H200."]}